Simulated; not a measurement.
{"formula": "GaAs", "crystal": "GaAs", "space_group": "F-43m", "property": "how much a point defect lowers the lattice thermal conductivity", "of": {"defect": "Ag on Ga's site", "site": "4a (0, 0, 0)", "charge": -2, "unpaired_electrons": 0, "guest's_distance_from_that_site_in_r²SCAN_Å": 0.0, "masses_amu": {"Ag": 107.9, "Ga": 69.7}, "1e20_per_cm3_as_percent_of_the_atoms": 0.23}, "series": ["Defects on Ga's site in GaAs, at a charge of −2, as scatterers of heat", "Ag on Ga's site in GaAs, at each charge, as a scatterer of heat", "Ag on Ga's site in different crystals, at a charge of −2, as a scatterer of heat"], "method": {"programs": "VASP 6.6.1 for the forces, phono3py 4.13 for three-phonon scattering and the Boltzmann equation, FourPhonon 1.3 for four-phonon scattering, and our own scripts for the sum over the three lowest branches, isotope scattering (by Tamura's formula), relaxations, force constants and T-matrix", "steps": ["The defect's spin and starting structure were taken from a separate search of ours in VASP, among several structures. By that search's energies in r²SCAN, set against HSE06's band edges, this is its stable charge for Fermi levels from 0.63 to 1.36 eV above the valence-band top, in a gap of 1.36 eV.", "It was relaxed in r²SCAN in supercells of 64 and 216 sites, and from r²SCAN's structure in HSE06 and in PBEsol in 64, each at that method's own lattice constants, in a uniform background charge. Since one k-point can distort a defect in the small supercell, r²SCAN relaxed it there with 4 symmetric ones, and the force that one alone then leaves was taken out of the other two methods' relaxations. Its distances and stretching constants are given for the large supercell in r²SCAN, and for the small one in the other two.", "In each of those, force constants were calculated for the guest and its first neighbours, and for any far-moved or spin-bearing atoms and their neighbours, by moves of ±0.02 Å, with symmetry used for equivalent atoms. In r²SCAN's small supercell that was done for the nearest 17 atoms, out to about the second neighbours, and every method takes the outer ones' part from there. HSE06 and PBEsol take the change from the small supercell to the large one from r²SCAN. Further out, to about 11 Å, the change in the force constants comes from the defect's strain and the pure crystal's third-order constants.", "Each phonon's rate of scattering is the T-matrix's, which holds to all orders for one defect in an endless crystal (after Mingo and others, 2010). It's averaged over the defect's orientations, multiplied by the concentration, and added to the phonon's other rates. A rate that is given for a frequency is a weighted mean over the phonons within about 12% of it, each scaled to it as the fourth power (or within about 20% and as the square, for the pure crystal's). So near a sharp resonance it can be far from the rate at that very frequency. Mass and bonds interfere, so their separate parts don't add up to the whole. A resonance here is a frequency at which one scattering channel's phase shift rises through an odd multiple of π/2, where that channel scatters as strongly as it can. It may be sharp or very broad, and is counted only if the shift goes on by at least 0.1π before it falls back. The shifts are found with the crystal's spectrum smoothed over about 0.2% of its highest frequency, so a resonance that needs a sharper feature of that spectrum, such as a flat band's edge, isn't counted. In 200 tests on coarser grids of frequencies and wavevectors, 96% gave the same result within 3%. In the others the lowest resonance moved by up to 60%, or was found on only one grid.", "The pure crystal was relaxed in each method, at 0 K and with no thermal expansion. HSE06's was relaxed in r²SCAN with the hybrid's change in the forces and stress added, as found in a supercell of 64 atoms.", "Its harmonic force constants come from moving each atom by ±0.02 Å, in r²SCAN in a supercell of 216 atoms. HSE06's and PBEsol's are those, plus the method's own difference from r²SCAN in 64 atoms. Each supercell has one k-point, away from Γ, and a cutoff of 420 eV. The host's Ga has its d shell in the PAW core. The dipoles' long-range part has VASP's Born charges in PBEsol, and the electronic permittivity in r²SCAN from our DFT code. It's multiplied by 1.01 in HSE06 and 0.88 in PBEsol, as fitted to their distant force constants.", "Its third- and fourth-order constants were fitted to the forces in small, randomly shaken supercells, in r²SCAN and in PBEsol. HSE06 has no fit of its own. It takes r²SCAN's, with the third order multiplied by 1.03, the ratio of the two methods' cubic forces in one shaken supercell.", "The conductivity is the lattice's alone, with three-phonon, four-phonon and natural isotope scattering, and is a mean over directions unless one is named. Relaxation times were summed over a mesh of 29,791 wavevectors, except in the three lowest branches, which our own script summed over 6,000 distinct ones that crowd towards Γ. There the three- and four-phonon rates are interpolated, with the three-phonon ones near Γ calculated on meshes two and four times as fine. For longer waves than were calculated, both are taken to fall as the square of the frequency. What the full solution of the Boltzmann equation adds to the relaxation times' result was taken from a mesh of 9,261 wavevectors, and the tunnelling between branches was added."], "known_error": "This method missed our pass mark against measurements at 300 K. For 11 impurities that give few free carriers, r²SCAN's added thermal resistivity is typically off by a factor of 1.6, either way, where the mark was 1.5. The worst three are off by 2.5 to 3, and the conductivity itself typically by 22%. Of 21 pairs of their samples that differ clearly, 15 are in the right order. A twelfth impurity gave no result. It's much worse for dopants that give free carriers. For five in Si, 3C-SiC and GaN, the measured added resistivity is typically four times r²SCAN's, and can be far more, probably because the carriers' own scattering is left out. So these values aren't those of a crystal with that many free carriers. The change in the force constants is cut off beyond the nearest atoms, in every method alike. Against r²SCAN's own forces for a frozen sound wave, on ten dopants, that put the bonds' part of the scattering off by about 10% in the middle of the acoustic band, and by a typical factor of 1.5 (2.7 at worst) at the lowest frequencies tested, either way. Against published calculations of 12 defects, r²SCAN's added resistivity is within 40% for nine. For three shallow dopants it's about two to four times smaller than theirs, which we haven't explained."}, "results": {"r²SCAN": {"mean_conductivity_at_300_K_without_free_carriers_W_per_m_K": {"pure": 43.2, "1e17 per cm³": 43.1, "1e18 per cm³": 42.2, "1e19 per cm³": 37.4, "1e20 per cm³": 24.8, "1e21 per cm³": 11.9}, "defects_per_cm3_that_lower_it_by": {"a tenth": 6.6e+18, "half": 1.6e+20}, "with_1e20_defects_per_cm3": {"fall_at_300_K_percent": 43, "added_thermal_resistivity_at_300_K_m_K_per_kW": 17, "conductivity_at_300_K_with_part_of_the_scattering_W_per_m_K": {"the change of mass alone": 38.3, "the change of the bonds alone": 27.1}, "other_conductivities_W_per_m_K": {"at 200 K": {"pure": 70.5, "with_defects": 34.9}, "at 400 K": {"pure": 30.7, "with_defects": 19.4}, "at 600 K": {"pure": 19.0, "with_defects": 13.5}, "with boundaries that limit free paths to 20 nm, at 300 K": {"pure": 7.19, "with_defects": 5.39}, "with boundaries that limit free paths to 100 nm, at 300 K": {"pure": 16.6, "with_defects": 10.2}, "with boundaries that limit free paths to 1000 nm, at 300 K": {"pure": 31.2, "with_defects": 16.8}}, "below_which_half_of_the_heat_is_carried_by_relaxation_times_at_300_K": {"frequency_THz": {"pure": 1.8}, "free_path_nm": {"pure": 190}}, "mean_scattering_rates_of_phonons_at_300_K_per_ns": {"0.5 THz": {"by_the_defects": 0.035, "by_their_mass_alone": 0.0034, "by_their_bonds_alone": 0.03, "in_the_pure_crystal": 2.2}, "1 THz": {"by_the_defects": 1.1, "by_their_mass_alone": 0.074, "by_their_bonds_alone": 0.68, "in_the_pure_crystal": 4.8}, "1.5 THz": {"by_the_defects": 100, "by_their_mass_alone": 0.75, "by_their_bonds_alone": 17, "in_the_pure_crystal": 9.0}, "2 THz": {"by_the_defects": 62, "by_their_mass_alone": 7.7, "by_their_bonds_alone": 81, "in_the_pure_crystal": 30}, "3 THz": {"by_the_defects": 60, "by_their_mass_alone": 7.3, "by_their_bonds_alone": 56, "in_the_pure_crystal": 49}, "4 THz": {"by_the_defects": 5.3, "by_their_mass_alone": 1.5, "by_their_bonds_alone": 2.2, "in_the_pure_crystal": 85}}}, "lowest_resonance": {"frequency_THz": 1.6}, "the_guest's_neighbours": [{"to": "4 As", "distance_Å": 2.51, "stretching_constant_eV_per_Å2": 4.9}], "Ga's_neighbours_in_the_pure_crystal": [{"to": "4 As", "distance_Å": 2.46, "stretching_constant_eV_per_Å2": 5.9}], "principal_stiffnesses_against_moving_that_atom_alone_eV_per_Å2": {"Ag": [6.1, 6.1, 6.1], "Ga in the pure crystal": [9.6, 9.6, 9.6]}}, "HSE06": {"mean_conductivity_at_300_K_without_free_carriers_W_per_m_K": {"pure": 46.9, "1e17 per cm³": 46.8, "1e18 per cm³": 45.8, "1e19 per cm³": 40.4, "1e20 per cm³": 26.6, "1e21 per cm³": 12.7}, "defects_per_cm3_that_lower_it_by": {"a tenth": 6.2e+18, "half": 1.6e+20}, "with_1e20_defects_per_cm3": {"fall_at_300_K_percent": 43, "added_thermal_resistivity_at_300_K_m_K_per_kW": 16, "conductivity_at_300_K_with_part_of_the_scattering_W_per_m_K": {"the change of mass alone": 41.4, "the change of the bonds alone": 29.3}, "other_conductivities_W_per_m_K": {"at 200 K": {"pure": 76.5, "with_defects": 37.6}, "at 400 K": {"pure": 33.4, "with_defects": 20.8}, "at 600 K": {"pure": 20.8, "with_defects": 14.5}, "with boundaries that limit free paths to 20 nm, at 300 K": {"pure": 7.42, "with_defects": 5.53}, "with boundaries that limit free paths to 100 nm, at 300 K": {"pure": 17.3, "with_defects": 10.6}, "with boundaries that limit free paths to 1000 nm, at 300 K": {"pure": 33.3, "with_defects": 17.7}}, "below_which_half_of_the_heat_is_carried_by_relaxation_times_at_300_K": {"frequency_THz": {"pure": 1.8}, "free_path_nm": {"pure": 220}}, "mean_scattering_rates_of_phonons_at_300_K_per_ns": {"0.5 THz": {"by_the_defects": 0.034, "by_their_mass_alone": 0.0032, "by_their_bonds_alone": 0.028, "in_the_pure_crystal": 1.9}, "1 THz": {"by_the_defects": 1.0, "by_their_mass_alone": 0.069, "by_their_bonds_alone": 0.62, "in_the_pure_crystal": 4.4}, "1.5 THz": {"by_the_defects": 81, "by_their_mass_alone": 0.67, "by_their_bonds_alone": 13, "in_the_pure_crystal": 7.9}, "2 THz": {"by_the_defects": 62, "by_their_mass_alone": 7.1, "by_their_bonds_alone": 86, "in_the_pure_crystal": 27}, "3 THz": {"by_the_defects": 59, "by_their_mass_alone": 7.5, "by_their_bonds_alone": 55, "in_the_pure_crystal": 50}, "4 THz": {"by_the_defects": 4.9, "by_their_mass_alone": 1.4, "by_their_bonds_alone": 2.1, "in_the_pure_crystal": 70}}}, "lowest_resonance": {"frequency_THz": 1.6}, "the_guest's_neighbours": [{"to": "4 As", "distance_Å": 2.51, "stretching_constant_eV_per_Å2": 5.0}], "Ga's_neighbours_in_the_pure_crystal": [{"to": "4 As", "distance_Å": 2.45, "stretching_constant_eV_per_Å2": 6.1}], "principal_stiffnesses_against_moving_that_atom_alone_eV_per_Å2": {"Ag": [6.2, 6.2, 6.2], "Ga in the pure crystal": [10.0, 10.0, 10.0]}}, "PBEsol": {"mean_conductivity_at_300_K_without_free_carriers_W_per_m_K": {"pure": 36.9, "1e17 per cm³": 36.9, "1e18 per cm³": 36.2, "1e19 per cm³": 32.3, "1e20 per cm³": 22.4, "1e21 per cm³": 11.6}, "defects_per_cm3_that_lower_it_by": {"a tenth": 7.1e+18, "half": 2.2e+20}, "with_1e20_defects_per_cm3": {"fall_at_300_K_percent": 39, "added_thermal_resistivity_at_300_K_m_K_per_kW": 18, "conductivity_at_300_K_with_part_of_the_scattering_W_per_m_K": {"the change of mass alone": 33.1, "the change of the bonds alone": 24.3}, "other_conductivities_W_per_m_K": {"at 200 K": {"pure": 61.0, "with_defects": 32.3}, "at 400 K": {"pure": 26.2, "with_defects": 17.3}, "at 600 K": {"pure": 16.1, "with_defects": 11.8}, "with boundaries that limit free paths to 20 nm, at 300 K": {"pure": 6.14, "with_defects": 4.77}, "with boundaries that limit free paths to 100 nm, at 300 K": {"pure": 13.6, "with_defects": 8.9}, "with boundaries that limit free paths to 1000 nm, at 300 K": {"pure": 25.8, "with_defects": 14.7}}, "below_which_half_of_the_heat_is_carried_by_relaxation_times_at_300_K": {"frequency_THz": {"pure": 1.6}, "free_path_nm": {"pure": 250}}, "mean_scattering_rates_of_phonons_at_300_K_per_ns": {"0.5 THz": {"by_the_defects": 0.046, "by_their_mass_alone": 0.0043, "by_their_bonds_alone": 0.038, "in_the_pure_crystal": 1.9}, "1 THz": {"by_the_defects": 1.8, "by_their_mass_alone": 0.1, "by_their_bonds_alone": 1.0, "in_the_pure_crystal": 5.0}, "1.5 THz": {"by_the_defects": 130, "by_their_mass_alone": 1.4, "by_their_bonds_alone": 52, "in_the_pure_crystal": 11}, "2 THz": {"by_the_defects": 55, "by_their_mass_alone": 10, "by_their_bonds_alone": 60, "in_the_pure_crystal": 44}, "3 THz": {"by_the_defects": 55, "by_their_mass_alone": 7.0, "by_their_bonds_alone": 53, "in_the_pure_crystal": 70}, "4 THz": {"by_the_defects": 7.3, "by_their_mass_alone": 2.0, "by_their_bonds_alone": 2.8, "in_the_pure_crystal": 130}}}, "lowest_resonance": {"frequency_THz": 1.5}, "the_guest's_neighbours": [{"to": "4 As", "distance_Å": 2.48, "stretching_constant_eV_per_Å2": 5.4}], "Ga's_neighbours_in_the_pure_crystal": [{"to": "4 As", "distance_Å": 2.46, "stretching_constant_eV_per_Å2": 5.9}], "principal_stiffnesses_against_moving_that_atom_alone_eV_per_Å2": {"Ag": [6.7, 6.7, 6.7], "Ga in the pure crystal": [9.3, 9.3, 9.3]}}}, "agreement": "At 300 K, 1e20 of these defects per cm³ lower the mean conductivity by 43% in r²SCAN, 43% in HSE06 and 39% in PBEsol. So the methods agree closely on the added resistivity, whose largest value is 1.08 times the smallest. Beside that of the Ga that it replaces, the guest's mean stiffness is 36% lower in r²SCAN, 38% lower in HSE06 and 28% lower in PBEsol. In every method the change of the bonds alone scatters more than that of mass. The lowest resonance is at 1.6 THz in r²SCAN, 1.6 THz in HSE06 and 1.5 THz in PBEsol.", "structure": {"host": {"cell_in_Å": {"r²SCAN": {"a": 5.672}, "HSE06": {"a": 5.667}, "PBEsol": {"a": 5.683}}, "sites_in_r²SCAN": [["Ga", "4a", 0.0, 0.0, 0.0], ["As", "4c", 0.25, 0.25, 0.25]], "starting_structure": "a measured one from the Crystallography Open Database"}, "the_guest's_place_in_r²SCAN_as_fractions_of_the_cell": [0.0, 0.0, 0.0], "nearby_atoms_in_r²SCAN_in_Å_from_the_guest_with_x_along_a_and_y_in_the_plane_of_a_and_b": [["Ag", 0.0, 0.0, 0.0], ["As", -1.45, -1.44, 1.45], ["As", 1.45, 1.45, 1.45], ["As", -1.45, 1.45, -1.45], ["As", 1.45, -1.45, -1.45], ["Ga", 2.83, 2.83, 0.05], ["Ga", -2.83, -2.83, 0.05], ["Ga", -0.05, 2.83, -2.83], ["Ga", -0.05, -2.83, 2.83], ["Ga", 2.83, -0.05, -2.83], ["Ga", -2.83, -0.05, 2.83], ["Ga", -2.83, 0.06, -2.84], ["Ga", 2.84, 0.06, 2.83], ["Ga", 2.84, -2.83, -0.06], ["Ga", 0.06, -2.83, -2.84], ["Ga", -2.83, 2.84, -0.06], ["Ga", 0.06, 2.84, 2.83]]}, "notes": {"on all the methods": ["These values are for this defect alone, spread at random, with no clusters or precipitates. The higher concentrations may be far more than the crystal can dissolve.", "A charged defect comes with free carriers or with other defects that balance its charge, and their own scattering is left out, as is any heat that carriers conduct. For a shallow dopant, the free carriers can scatter more than the dopant does.", "The charge's pull on the ions is included only within the supercell. In 16 tests in r²SCAN, carrying it on to 11 Å by Coulomb's law typically raised the added resistivity by about 10% (from −4 to +21%), so it's probably a little low here, unless other charges screen that pull. The rates at the lowest frequencies typically rose by half, and at most nearly threefold, while some others fell. In 56 more tests it moved the lowest resonance by over 10% in about a tenth, and at most by a factor of two.", "Spin–orbit coupling is left out.", "In r²SCAN, the added resistivity at 1e20 per cm³ changes by 1.1% without the finest mesh of wavevectors, by relaxation times, and by 7.4% if the second neighbours' own force constants come from the strain alone.", "The pure crystal's own force constants and scattering rates were calculated once beforehand, in 113 core-hours, which the runs below leave out.", "VASP prints its BRMIX warning once in a charged cell's first, rough run, since that starts from neutral atoms' density. That one is harmless."]}, "run_times": ["r²SCAN relaxation in VASP, 2 runs (64 to 216 atoms): 459 to 1,287 s each on 32 vCPUs (AMD EPYC).", "r²SCAN relaxation in VASP (64 atoms): 62 s on 16 vCPUs (AMD EPYC).", "r²SCAN force constants in VASP (64 atoms): 730 s on 16 vCPUs (AMD EPYC).", "the change in the force constants, and the supercell's stability, 4 runs: 1 to 2 s each on 4 vCPUs (AMD EPYC).", "r²SCAN force constants in VASP, 2 runs (216 atoms): 1,144 to 1,475 s each on 32 vCPUs (AMD EPYC, Intel Xeon).", "the T-matrix, and the Boltzmann equation in phono3py, 3 runs: 285 to 293 s each on 16 vCPUs (Intel Xeon).", "the scattering's phase shifts, for any resonances, 3 runs: 77 to 82 s each on 16 vCPUs (Intel Xeon).", "HSE06 relaxation in VASP (64 atoms): 419 s on 16 vCPUs (AMD EPYC).", "HSE06 force constants in VASP (64 atoms): 1,154 s on 16 vCPUs (AMD EPYC).", "PBEsol relaxation in VASP (64 atoms): 95 s on 16 vCPUs (AMD EPYC).", "PBEsol force constants in VASP (64 atoms): 191 s on 16 vCPUs (AMD EPYC)."]}